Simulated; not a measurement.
{"formula": "SrAuSn4", "space_group": "Cmcm", "property": "Mössbauer parameters", "of": {"nucleus": "119Sn"}, "method": {"name": "r²SCAN", "program": "dft", "known_error": "In our tests its isomer shifts missed 27 measured ones by 0.12 mm/s on average, and its splittings were typically a quarter off, and too large for tin(II)."}, "notes": ["The parameters are for atoms at rest. Velocities are for the γ ray of 23.87 keV. The splitting has the sign of eQVzz, for the excited level's tabulated quadrupole moment Q of −132 mb (Stone, IAEA, INDC(NDS)-0833, 2021). A site's number counts its element's sites in the structure's order.", "The isomer shift is against CaSnO₃ or SnO₂, from the density at the nucleus by a straight line that is fitted to the measured shifts of 27 sites. How well it ranks similar crystals hasn't been tested.", "Spin–orbit coupling is left out, which can move the gradients at and beside Au and Sn. In our tests it moved some heavy elements' by next to nothing, and Bi's in Bi₂Se₃ by over half.", "The remaining notes are on the crystal's structure and ground state.", "r²SCAN puts grey tin, the reference for Sn, about 0.1 eV per atom too far below white tin, the metal (against the real difference in Mehl et al., arXiv:2010.07168). So a metal's formation energy can be about 0.1 eV too high for each Sn atom, as our fit to measured intermetallics also finds, with a wide scatter. That changes its energy above the hull only where elemental Sn is a competing phase."], "caution": "The crystal's structure or ground state is in some doubt; see the notes after the results.", "structure": {"cell": {"a": 4.456, "b": 22.189, "c": 6.723}, "sites": [["Sr", "4c", 0, 0.4005, 0.25], ["Au", "4c", 0, 0.6904, 0.25], ["Sn", "4a", 0, 0, 0], ["Sn", "4c", 0, 0.5653, 0.25], ["Sn", "8f", 0, 0.1974, -0.0082]], "relaxed_in": "r²SCAN", "starting_structure": "a calculated one from the Alexandria database"}, "values": {"sites": {"Sn1": {"isomer_shift_mm_per_s": 2.39, "quadrupole_splitting_mm_per_s": 1.39, "Vzz_1e21_V_per_m2": -15.4, "asymmetry": 0.74, "Vzz_axis": "at 75° to its shortest bond (to Sn)"}, "Sn2": {"isomer_shift_mm_per_s": 2.42, "quadrupole_splitting_mm_per_s": -1.15, "Vzz_1e21_V_per_m2": 13.8, "asymmetry": 0.07, "Vzz_axis": "along a"}, "Sn3": {"isomer_shift_mm_per_s": 2.5, "quadrupole_splitting_mm_per_s": -0.68, "Vzz_1e21_V_per_m2": 8.06, "asymmetry": 0.37, "Vzz_axis": "towards a neighbouring Au"}}, "mean_isomer_shift_mm_per_s": 2.45}, "ground_state": {"method": "r²SCAN", "program": "dft", "energy_above_hull_meV_per_atom": 103, "magnetic_order": "none"}, "notes_on_the_results": {"notes": ["By Löwdin's projections, Sn1's valence shell holds 1.48 s and 2.61 p electrons, of which the p orbital along the axis of Vzz holds 1.05 electrons, and the two across it 0.78 each on average; Sn2's valence shell holds 1.52 s and 2.58 p electrons, of which the p orbital along the axis of Vzz holds 0.72 electrons, and the two across it 0.93 each on average; Sn3's valence shell holds 1.59 s and 2.60 p electrons, of which the p orbital along the axis of Vzz holds 0.81 electrons, and the two across it 0.89 each on average. These counts move charge from anions to cations, so they compare only between sites with like neighbours, and to about 0.03 electron. In our tests such counts followed large changes of a gradient, but not always those of about 10%. In a few test crystals an s electron was worth about +3.6 mm/s of shift, and a p electron −0.4.", "The remaining notes are on the crystal's structure and ground state.", "The crystal's relaxation moved far from the starting structure."]}, "run_times": {"this_property": ["r²SCAN single point with electric field gradients, 2 runs (12 atoms): 9 s (560 k-points) and 9 s (288 k-points) on 16 vCPUs (AMD EPYC).", "r²SCAN single point (12 atoms, 288 k-points): 11 s on 16 vCPUs (AMD EPYC).", "Together these used 7.7 vCPU-minutes."]}}